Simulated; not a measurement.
{"formula": "BaTiO3", "space_group": "P4mm", "property": "the gap in a hybrid whose share of exact exchange follows the crystal's screening", "method": {"name": "a dielectric-dependent hybrid, starting from the crystal as relaxed in r²SCAN", "program": "dft", "run_in": "DD-r²SCANH with spin–orbit coupling", "in_general": "DD-r²SCANH is r²SCAN with a share 1/ε∞ of exact exchange at every range. Elements beyond Ni bring spin–orbit coupling, except beside some lanthanides. Zero-point motion, narrowing wide gaps by up to 1 eV, is omitted. Allowing for both, over 39 solids (Riemelmoser et al., 2026, Nat. Commun. 17, 8323) its mean error was 0.1 eV for gaps under 4.5 eV and 0.4 above. HSE06 rivals it only below 2 eV. The DFT code gives the permittivity and the levels, and our own scripts find the band edges among them.", "caveats": ["This hybrid has no fitted number, but its authors chose r²SCAN as its base by agreement with measured band gaps, and this crystal may have been among those compared."]}, "notes": ["The DFT code calculated the crystal as relaxed in r²SCAN, with no atom moved, in the dielectric-dependent hybrid DD-r²SCANH, which here is r²SCAN with 18.3% exact exchange at every range."], "values": {"band_gap_by_DD-r²SCANH_in_eV": 3.77, "excess_of_the_least_direct_gap_over_the_band_gap_by_DD-r²SCANH_in_eV": 0.41, "electronic_permittivity_by_r²SCAN": 5.46}, "structure": {"cell": {"a": 3.972, "c": 4.113}, "sites": [["Ba", "1a", 0, 0, 0], ["Ti", "1b", 0.5, 0.5, 0.4819], ["O", "1b", 0.5, 0.5, 0.0391], ["O", "2c", 0.5, 0, 0.5221]], "relaxed_in": "r²SCAN", "starting_structure": "a measured one from the Crystallography Open Database"}, "notes_on_the_results": {"notes": ["That share is the inverse of the electronic permittivity, which by perturbation theory in r²SCAN is 5.46, the mean of the principal values 4.99, 5.69 and 5.69.", "Band gap in DD-r²SCANH, with spin–orbit coupling: 3.77 eV, indirect, from A to Γ. The least direct gap is 4.18 eV, at Γ. Without the coupling the band gap is the same."]}, "run_times": {"this_calculation": ["r²SCAN DFPT permittivity and Born charges with their ground state (5 atoms, 250 k-points, 360-point k-mesh for the field's response in a reduced basis): 79 s on 4 vCPUs (AMD EPYC).", "r²SCAN-based global hybrid single point (5 atoms, 128 k-points): 8 s on 16 vCPUs (Intel Xeon).", "r²SCAN+SOC single point with band energies (5 atoms, 5×5×5 k-mesh, with a search for the band edges over many further k-points): 34 s on 4 vCPUs (Intel Xeon).", "r²SCAN-based global hybrid+SOC single point (5 atoms, 128 k-points): 24 s on 16 vCPUs (AMD EPYC).", "Together these used 16 vCPU-minutes."]}}